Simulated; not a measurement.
{"formula": "Mg3FeCl8", "space_group": "C2/m", "property": "effective masses", "method": {"name": "r²SCAN+U+rVV10 without spin–orbit coupling or phonons, as the bare bands' conductivity masses, averaged over each edge's carriers at 300 K", "program": "The DFT code and BoltzTraP2 26.3.1"}, "notes": ["The layers lie in the ab plane.", "A carrier's mass is the harmonic mean over directions.", "The distance to the next band is the least at one k-point, among the states within 0.1 eV of the edge.", "The masses are averaged over magnetic domains.", "The moments are held in their order, which a real crystal may have lost at 300 K. Another order, even of nearly the same energy, can halve or double a heavy mass.", "Values are capped at 50 mₑ. A heavier mass is only rough, and the interpolation's noise can make it far too light.", "These masses can depend strongly on the U, and with the same U two codes differed by a quarter in one of our tests. Real carriers in such a crystal may hop as small polarons, which are left out.", "The remaining notes are on the crystal's structure and ground state.", "In our tests on five chlorides and bromides, the gap in r²SCAN with a U was up to 1.5 eV too narrow.", "r²SCAN+U+rVV10 can choose the wrong magnetic order, or give one to a crystal that really has none."], "caution": "Some of these results are doubtful; see the notes after them.", "structure": {"cell": {"a": 12.556, "b": 7.206, "c": 7.174, "beta": 125.55}, "sites": [["Mg", "2a", 0, 0, 0], ["Mg", "4e", 0.25, 0.25, 0], ["Fe", "2b", 0, 0.5, 0], ["Cl", "4i", 0.2437, 0, 0.2343], ["Cl", "4i", 0.2546, 0, 0.7656], ["Cl", "8j", 0.0049, 0.2519, 0.7645]], "relaxed_in": "r²SCAN+U+rVV10 (U = 2.5 eV on Fe)", "starting_structure": "a guess, made by putting other elements into another crystal's structure, and relaxing or resizing it with learned potentials"}, "values": {"electron_mass_mₑ": "over 50", "electron_masses_by_direction_mₑ": {"along b": "over 50", "at 5° from a": "over 50", "at 5° from the normal to the ab plane": "over 50"}, "electron_mass_within_layers_mₑ": "over 50", "electron_density_of_states_mass_mₑ": 23, "effective_density_of_conduction_states_at_300_K_per_cm3": 2.8e+21, "distance_to_the_next_conduction_band_of_its_spin_eV": 0.2, "hole_mass_mₑ": 37, "hole_masses_by_direction_mₑ": {"at 3° from a": 19, "along b": 48, "at 3° from the normal to the ab plane": "over 50"}, "hole_mass_within_layers_mₑ": 27, "hole_density_of_states_mass_mₑ": 14, "effective_density_of_valence_states_at_300_K_per_cm3": 1.3e+21, "distance_to_the_next_valence_band_of_its_spin_eV": 0.43}, "ground_state": {"method": "r²SCAN+U+rVV10", "program": "dft", "energy_above_hull_meV_per_atom": 1, "magnetic_order": "antiferromagnetic"}, "notes_on_the_results": {"notes": ["Electrons: 270 mₑ along b, 560 at 5° from a and 2200 at 5° from the normal to the ab plane, with a harmonic mean of 500. Within the layers the mass runs from 270 mₑ along b to 560 along a, with a harmonic mean of 360. Their density-of-states mass, with all bands and valleys, is 23.3 mₑ. At the edge's own wavevector, the next band of its spin lies 0.28 eV higher. Among the states within 0.1 eV of the edge, that vertical distance falls to about 0.20 eV.", "Holes: 18.8 mₑ at 3° from a, 48.5 along b and 140 at 3° from the normal to the ab plane, with a harmonic mean of 37.1. Within the layers the mass runs from 18.8 mₑ along a to 48.5 along b, with a harmonic mean of 27.1. Their density-of-states mass, with all bands and valleys, is 14.1 mₑ. At the edge's own wavevector, the next band of its spin lies 0.69 eV lower. Among the states within 0.1 eV of the edge, that vertical distance falls to about 0.43 eV.", "The magnetic cell is twice as large as the crystal's primitive cell. That folds the bands, so the next band can be the same one, brought from another wavevector.", "The remaining notes are on the crystal's structure and ground state.", "The crystal's structure is within 0.1 Å of space group R-3m.", "The spins lie 7.2 Å or more apart and hardly couple, so they would be paramagnetic at all but the lowest temperatures."], "on_the_method": {"known_error": "We have no test on magnets or on bands as narrow as its electrons' and holes', whose masses depend strongly on the functional and the U, and whose real carriers often hop as small polarons."}}, "run_times": {"this_property": ["r²SCAN+U+rVV10 single point with band energies, 5 runs (24 atoms, 72 k-points, spin-polarised): from 64 s (bands at 50 k-points) to 5.5 min (bands at 320 k-points) on 16 vCPUs (Intel Xeon), summing to 14 min.", "BoltzTraP2, band interpolation and Boltzmann transport (24 atoms, 6 bands, 50 irreducible k-points): 3 s on 4 vCPUs (AMD EPYC).", "Together these used 3.8 vCPU-hours."]}}